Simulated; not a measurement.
{"formula": "Pt2CuAu8", "space_group": "C2/m", "property": "optical response and colour of a metal", "method": {"name": "r²SCAN", "program": "dft", "known_error": "In our tests on 21 metals, its reflectance near 633 nm missed the measured one by 4 percentage points in the median, but by 19 to 28 in copper, TiN and AuAl₂, and in an earlier test by 38 in VN."}, "notes": ["The spectrum is that of independent particles, without local fields or spin–orbit coupling. The free electrons' damping isn't calculated, but taken as 0.1 eV. The transitions between bands are smeared by 0.1 eV, and their lifetimes, which would smooth peaks and dips, are left out.", "A reflectance is a flat surface's at normal incidence, and the colour is that of its mirror reflection in daylight. They and ε are means over polarisations. The film is free-standing and has that mean ε, and the sunlight is AM1.5G. The sphere is far smaller than the wavelength, and a value for a range is a mean over photon energy.", "r²SCAN puts the filled d bands of Au too high, so any transitions from them begin too low, in a true metal by some tenths of an eV.", "The lowest plasmon is taken as the first energy at which ε₁ rises through zero with an ε₂ under 2, or under 5 if that zero is sharp. The strongest peak of energy loss can lie far higher. Over 8 eV ε₁ often grazes zero, so the plasmon can be many eV wide, and another zero could have counted. Its energy hasn't been tested against measurement."], "values": {"unscreened_plasma_energy_of_free_electrons_eV": 6.46, "least_unscreened_plasma_energy_over_polarisations_eV": 6.21, "polarisation_of_plasmon_and_onset": "none, as they are those of the mean ε", "lowest_plasmon_eV": 23.62, "interband_onset_eV": null, "reflectance_percent": {"450 nm": 54, "550 nm": 59, "633 nm": 62, "650 nm": 63}, "permittivity_at_633_nm": {"ε1": -8.0, "ε2": 15}, "interband_ε2": {"0.5 eV": 54, "0.75 eV": 24, "1 eV": 19, "1.25 eV": 17, "1.5 eV": 17, "2 eV": 15, "3 eV": 9.4, "5 eV": 5.2}, "plasmonic_quality_−ε1/ε2_at_633_nm": 0.53, "colour_CIELAB": {"L*": 81, "a*": 0, "b*": 5, "C*": 5}, "sunlight_absorbed_by_an_opaque_piece_percent": 31, "daylight_through_a_10_nm_film_percent": 29, "width_of_hyperbolic_range_eV": 0.0, "absorption_of_a_small_sphere_in_water_um2_per_um3": {"400 to 700 nm": 21, "700 to 1350 nm": 4.8}, "mean_interband_ε2_from_800_to_2500_nm": 23}, "structure": {"cell": {"a": 14.608, "b": 4.06, "c": 6.351, "beta": 104.67}, "sites": [["Pt", "4i", 0.2736, 0, 0.3674], ["Cu", "2a", 0, 0, 0], ["Au", "4i", 0.0908, 0, 0.4497], ["Au", "4i", 0.1803, 0, 0.9108], ["Au", "4i", 0.3645, 0, 0.8172], ["Au", "4i", 0.4548, 0, 0.2636]], "relaxed_in": "r²SCAN", "starting_structure": "a calculated one from the Alexandria database"}, "ground_state": {"method": "r²SCAN", "program": "dft", "energy_above_hull_meV_per_atom": 48, "magnetic_order": "none"}, "notes_on_the_results": {"notes": ["The free electrons' plasma energy is 6.46 eV (6.8 at 27° from a, 6.3 at 12° from c and 6.2 along b). The mean ε₁ first rises through zero at 5.35 eV, but with an ε₂ of 5.0 that is too damped to count as a plasmon. With such a loss a zero counts only if its width is under a fifth of its energy, and this one's width is more than that energy. The lowest zero that is sharp, or has little loss, is the plasmon at 23.62 eV.", "The mean ε₂ of the transitions between bands is already over 1 at 0.3 eV, the lowest energy that is looked at, so no onset is given. A clear window, in which it stays under 1 just above the plasmon, is looked for only where the plasmon lies under 5 eV.", "The absorption of a small sphere of it in water has no strong, clear peak between 0.5 and 5 eV, but rises to 75 μm² per μm³ by 5 eV. The sphere's plasmon needs ε₁ near −3.5 and a small ε₂.", "From 5.20 eV to 5.41 eV, ε₁ is negative for one polarisation and positive for another. But to count as hyperbolic it has to be larger in size than ε₂ in both, and no such range is 0.05 eV wide. Within that stretch it comes nearest at 5.33 eV, where ε is −0.09 + 4.9i nearly perpendicular to the bc plane and 0.09 + 5.1i along b."]}, "run_times": {"this_property": ["r²SCAN single point with independent-particle optics (11 atoms, 360 k-points, 180-point k-mesh for the optics, 171 bands, k·p interpolation between the k-points): 58 s on 16 vCPUs (AMD EPYC)."]}}